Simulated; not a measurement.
{"formula": "Sr4GeTe5", "space_group": "I4", "property": "piezoelectric response", "method": {"name": "r²SCAN+rVV10, from the Berry phases and stresses of strained cells, the Born charges and the vibrations at Γ, at 0 K, with the response to a field in r²SCAN", "program": "dft", "known_error": "In our tests of r²SCAN on three crystals like wurtzite, d₃₃ was 2 to 20% from the measured one, and a soft crystal's coefficients, or those whose electrons' and atoms' parts largely cancel, can be much further off."}, "notes": ["The coefficients are the independent ones of one domain, in Voigt's notation, with x along a and y in the plane of a and b. e is for a held strain, and d for a free crystal. Both change sign in the inverted crystal.", "The values leave out spin–orbit coupling.", "The remaining notes are on the crystal's structure and ground state.", "The gap in r²SCAN+rVV10 is typically 20 to 30% too narrow, by our tests.", "With spin–orbit coupling a gap in r²SCAN+rVV10 is usually too narrow, so it needn't be nearer the real one than the gap without."], "caution": "Some of these results are doubtful; see the notes after them.", "structure": {"cell": {"a": 10.361, "c": 6.616}, "sites": [["Sr", "8c", 0.0971, 0.301, 0], ["Ge", "2a", 0, 0, 0.4568], ["Te", "2a", 0, 0, 0.0395], ["Te", "8c", 0.0957, 0.2864, 0.4991]], "relaxed_in": "r²SCAN+rVV10", "starting_structure": "a calculated one from the Alexandria database"}, "values": {"largest_longitudinal_e_C_per_m2": 0.57, "largest_longitudinal_d_pC_per_N": 20.9, "largest_shear_d_pC_per_N": 52.8, "size_of_hydrostatic_d_pC_per_N": 2.8, "largest_longitudinal_g_mV_m_per_N": 77.1, "largest_thickness_coupling_k2_percent": 2.3, "largest_shear_thickness_coupling_k2_percent": 8.6, "largest_clamped_film_e31f_C_per_m2": 0.95, "largest_harvesting_figure_GPa": 2.7, "e_C_per_m2": {"e14": 0.19, "e15": -0.66, "e31": -0.11, "e33": -0.08}, "d_pC_per_N": {"d14": 15.6, "d15": -52.8, "d31": -1.1, "d33": -0.7}, "elastic_constants_GPa": {"C11": 83.3, "C12": 18.1, "C13": 9.4, "C33": 84.8, "C44": 12.5, "C66": 25.2, "C16": -12.6}}, "ground_state": {"method": "r²SCAN+rVV10", "program": "dft", "energy_above_hull_meV_per_atom": 57, "magnetic_order": "none"}, "notes_on_the_results": {"notes": ["The longitudinal e is largest in size along any direction 54° from c, at −0.57 C/m². Of that, −0.04 comes from the electrons with the atoms held, and −0.53 from the atoms' shifts, to which the vibration at 39 cm⁻¹ (60% Ge and 33% Te, by kinetic energy) gives −0.49.", "A plate's most nearly longitudinal thickness vibration has a coupling k² of up to 2.3%, with the plate's normal along (x, y, z) = (−0.29, 0.70, 0.65). Along it, the static permittivity with the cell held is 28.7, and the stiffness against stretching is 54 GPa. A shear thickness vibration's k² is up to 8.6%, with the normal along any direction normal to c. Its motion is along (x, y, z) = (0.00, 0.00, 1.00) if the normal lies along x, with an e of 0.66 C/m² in size and a stiffness at zero field of 12.5 GPa. The static permittivity along that normal is 41.9.", "In a film that its substrate holds in the plane, the transverse coefficient e₃₁,f, which is the charge on its faces for a stretch in the plane, is up to 0.95 C/m² in size, with the film's normal along (x, y, z) = (−0.34, 0.85, 0.40). With that normal, e₃₁,f is +0.95 C/m² for a stretch along (x, y, z) = (−0.05, −0.44, 0.90), against +0.04 for one across that. Of the +0.95, +0.12 comes from the electrons with the atoms held, and +0.83 from the atoms' shifts, to which the vibration at 39 cm⁻¹ (60% Ge and 33% Te, by kinetic energy) gives +0.95. The harvesting figure e₃₁,f²/ε is up to 2.7 GPa, with the normal along (x, y, z) = (−0.15, 0.86, 0.48), where e₃₁,f is 0.93 C/m² in size and the film's relative permittivity is 35.9.", "In size, the largest longitudinal d is 20.9 pC/N, along any direction 54° from c. The largest voltage coefficient g of a plate with electrodes on its faces, which is d over the free crystal's permittivity, both along its normal, is 77.1 mV m/N, along any direction 41° from c. The largest shear coefficient of any cut is 52.8 pC/N in size, with the field along any direction normal to c, and the shear in a plane that contains the field. The hydrostatic coefficient, which is the polarisation that an equal pressure on all sides gives, is 2.8 pC/N in size. For a field along the polar axis, in whichever sense gives the larger result, the least of the three principal strain coefficients is 0.7 pC/N. That is no further from zero than its error of 0.8 pC/N, so its sign isn't settled."]}, "run_times": {"this_property": ["r²SCAN+rVV10 finite-difference Γ-point phonons with their ground state (10 atoms, 45 k-points): 50 s on 16 vCPUs (AMD EPYC).", "r²SCAN DFPT permittivity and Born charges with their ground state (10 atoms, 45 k-points, 6×6×6 k-mesh for the density and further k-points of its own for the field's response): 51 s on 16 vCPUs (AMD EPYC).", "r²SCAN+rVV10 single point with Berry-phase polarisation, 3 runs (10 atoms, 4×4×4 k-mesh): 18 to 48 s each on 4 vCPUs, summing to 99 s.", "r²SCAN+rVV10 single point with Berry-phase polarisation, 2 runs (10 atoms, 4×4×4 k-mesh): 22 to 26 s each on 16 vCPUs (Intel Xeon).", "Together these used 46 vCPU-minutes."]}}